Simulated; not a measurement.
{"step": "CH3CH2CH2CH2* → CH3CH2CH2CH* + H*", "face": "Ni₂Al₃(10-11)", "about": "Part of a network of reactions for the thermal atomic layer deposition of Ni2Al3 on itself. The slab was cut from the crystal at rev-vdW-DF2's lattice (a = 4.023, c = 4.895 Å), and is 8.5 Å thick, with its lowest 56% of atoms held and Al outermost. In rev-vdW-DF2 it had the lowest surface energy of 27 endings of 9 low-index faces that aren't polar, each in its smallest cell, at chemical potentials midway between those of the film's equilibria with its two neighbouring solids. In rev-vdW-DF2's tests of this slab with Cl, CO and an adatom, a finer k-mesh than the energies' moved an energy of adsorption by up to 0.01 eV (0.9%), a wider cell (where the site was the same) by 0.01 eV (0.9%), and more held layers by 0.04 eV (2.9%), where the percentages are of those energies' mean size.", "method": "Plane-wave PAW DFT in our DFT code. rev-vdW-DF2 made the structures and vibrations, from starts that learned potentials proposed, and r²SCAN+rVV10, optB88-vdW and RPBE are single points on those structures. optB88-vdW is close kin to rev-vdW-DF2, so their agreement shows little, and RPBE has no dispersion, so it binds large fragments too weakly. A star marks what is adsorbed. Each fragment is alone in its cell on a clean face, where a film that grows is crowded and rough. Energies are electronic, with no zero-point energy unless they say so. The slab is Al60Ni30, with its lowest 50 atoms held, in a cell of 1.21 nm² by 27.5 Å, with a dipole correction. Its k-mesh is 2×2 shifted for structures and 3×3 for energies, which are extrapolated from a Gaussian smearing of 0.2 eV. Each energy had a search for lower electronic states. rev-vdW-DF2's also tested for a magnet, and the other methods have spin only where it found one. Wavenumbers are with the slab held still, so by the reduced mass the stretch of a bond to one of its atoms is too low, by up to about half where that atom is much the lighter. Reactants and products are each at their lowest found, and apart, from runs that aren't among those timed here. Atoms count as bonded within 1.22 times the sum of their covalent radii plus 0.1 Å, and hollows of different stacking aren't told apart.", "search": "The learned potential PET-MAD began 18 scans and 40 guesses with the bonds half made, and refined the lowest, which it also tried at 24 other places. Another learned potential climbed from 32 copies of the lowest tops. DFT tried 4 of the lowest paths, and a lower one may exist. Moves between sites and conformers are taken to be faster than the step. One calculator jumped between all these structures, which is the likely cause of any warning on its trajectory's energy.", "known_errors": ["Against 15 barriers of small molecules on Ru, Rh, Ir and NiAl, derived from measurements (three are those of functionals that match molecular beams, one of them RPBE), the mean absolute error was 0.41 eV (46% of the mean size) in rev-vdW-DF2, 0.50 (55%) in r²SCAN+rVV10, 0.35 (39%) in optB88-vdW and 0.16 (18%) in RPBE. On average rev-vdW-DF2 put the 7 from the gas 0.56 eV (77%) too low, the 5 splittings on the surface 0.29 eV (31%) too low and the 3 recombinations 0.28 eV (22%) too high. In rev-vdW-DF2, 29 differences between them of over 0.2 eV (0.87 on average) were 58% off, and 86% had the right sign. So rev-vdW-DF2 missed our pass mark (0.2 eV and 25%, with differences under 50% off and 85% right in sign). RPBE met it. Trends between faces are barely tested. No measured case had a halogen, a precursor or a large ligand, or was on Mo or a silicide.", "A random 162 steps were searched again on PET-MAD alone, about three times as hard and from another seed. In rev-vdW-DF2 its top was over 0.1 eV lower (about 14% of a typical barrier) in 24, and that much higher in 11. Only 10 of the lower ones were converged saddles that lead to the products, and those were at most 0.5 eV lower.", "As a test of the program alone, VASP made r²SCAN+rVV10 single points on the same structures for 1099 steps of smaller fragments without spin. Its barriers differed from our DFT code's by a mean 0.004 eV (0.6% of their mean size), and by at most 0.03."], "outcome": "The top is a saddle that was converged on DFT's forces, with a negative curvature along its mode. DFT relaxations from its two sides gave the structures before and after it. Those could stop at 0.05 eV/Å, so either may be a shelf and no true minimum.", "top_above_the_reactants_eV": {"rev-vdW-DF2": 1.39, "r²SCAN+rVV10": 1.47, "optB88-vdW": 1.45, "RPBE": 1.35, "range": "0.12 eV, 8% of their mean size (0.08 eV without RPBE)"}, "reaction_energy_eV": {"rev-vdW-DF2": -0.01, "r²SCAN+rVV10": 0.02, "optB88-vdW": -0.06, "RPBE": -0.08, "range": "0.10 eV, of values near zero (0.08 eV without RPBE)", "signs": "too near zero to tell"}, "rates": {"about": "By transition-state theory, at kT/h over the highest in free energy of the top and the two sides, with no tunnelling, diffusion or count of equivalent paths. Where two fragments meet, a constant is per site, and is to be multiplied by both coverages. The adsorbate's atoms vibrate harmonically on a rigid slab, with imaginary modes and those under 50 cm⁻¹ raised to that, which understates the entropy of what is loosely bound.", "°C": [200, 300, 400], "forward": {"rev-vdW-DF2_zero_point_change_to_the_top_eV": -0.16, "rev-vdW-DF2_prefactor_over_the_top_at_300_°C_per_s": "4.6e+12", "log10_rate_constant_per_s": {"rev-vdW-DF2": [-0.5, 1.8, 3.5], "r²SCAN+rVV10": [-1.4, 1.1, 2.9], "optB88-vdW": [-1.1, 1.4, 3.1], "RPBE": [-0.1, 2.2, 3.8], "range": [1.3, 1.1, 0.9], "range_without_RPBE": [0.9, 0.7, 0.6]}}, "backward": {"rev-vdW-DF2_zero_point_change_to_the_top_eV": -0.03, "rev-vdW-DF2_prefactor_over_the_top_at_300_°C_per_s": "8.3e+12", "log10_rate_constant_per_s": {"rev-vdW-DF2": [-1.7, 0.8, 2.7], "r²SCAN+rVV10": [-2.2, 0.4, 2.3], "optB88-vdW": [-2.8, 0.0, 1.9], "RPBE": [-2.0, 0.7, 2.5], "range": [1.1, 0.8, 0.8], "range_without_RPBE": [1.1, 0.8, 0.8]}}}, "in_rev-vdW-DF2": {"apart": {"CH3CH2CH2CH2*": "C to 1 Al", "CH3CH2CH2CH*": "C to 2 Al", "H*": "H to 1 Al"}, "along_the_path": {"before": {"eV_against_the_top_on_the_structures_mesh": -1.38, "parting_C1–H3_Å": 1.11, "bonded": "C to 1 Al"}, "top": {"eV_against_the_top_on_the_structures_mesh": 0.0, "parting_C1–H3_Å": 1.69, "bonded": "C to 2 Al; H to 1 Al"}, "after": {"eV_against_the_top_on_the_structures_mesh": -0.82, "parting_C1–H3_Å": 2.75, "bonded": "C to 2 Al; H to 2 Al"}}, "at_the_top": {"bonds_to_the_slab_Å": {"C1–Al(s)": [2.07, 2.18], "H3–Al(s)": [1.75]}, "own_bonds_Å": {"C1–C4": 1.52, "C4–C7": 1.53, "C7–C10": 1.53}, "bader_charge_e": -1.52, "bader_charges_e": {"C1": -0.98, "C4": 0.04, "C7": 0.06, "C10": 0.03}, "work_function_eV": {"clean": 3.87, "with_it": 3.77}, "largest_move_of_a_slab_atom_Å": 0.48, "wavenumbers_cm-1": "1205i 30 44 82 123 171 208 246 357 404 507 604 719 827 864 890 1001 1016 1043 1067 1166 1221 1256 1276 1311 1344 1361 1398 1433 1448 1452 2793 2886 2906 2913 2932 2946 2994 3008", "structure_Å": "C1 0.00 0.00 1.84; H2 -0.47 0.84 2.38; H3 0.96 1.34 1.44; C4 0.55 -1.01 2.83; H5 1.37 -0.56 3.43; H6 1.01 -1.86 2.28; C7 -0.51 -1.58 3.78; H8 -1.33 -2.01 3.17; H9 -0.96 -0.75 4.35; C10 0.06 -2.63 4.72; H11 0.86 -2.21 5.35; H12 0.49 -3.47 4.16; H13 -0.72 -3.03 5.39; Al(s) -1.26 -0.46 0.26; Al(s) 1.33 0.23 0.12"}}, "run_times": ["a search for a fragment's poses with the learned potential PET-MAD (103 atoms): 566 s on 16 vCPUs (AMD EPYC).", "a search for a step's saddles with the learned potential PET-MAD (103 atoms): 1,322 s on 16 vCPUs (AMD EPYC).", "rev-vdW-DF2 search for a saddle and its ends in our DFT code, with the learned potential PET-MAD choosing the steps, 2 runs (103 atoms): 529 to 984 s each on 16 vCPUs (AMD EPYC).", "rev-vdW-DF2 relaxation of a slab in our DFT code (90 atoms): 31 s on 16 vCPUs (AMD EPYC).", "rev-vdW-DF2 single point on a slab in our DFT code, with a search for lower electronic states, 3 runs (90 to 103 atoms): 22 to 587 s each on 16 vCPUs (AMD EPYC, Intel Xeon).", "r²SCAN+rVV10 single point on a slab in our DFT code, with a search for lower electronic states, 2 runs (90 to 103 atoms): 209 to 360 s each on 16 vCPUs (Intel Xeon).", "optB88-vdW single point on a slab in our DFT code, with a search for lower electronic states, 2 runs (90 to 103 atoms): 58 to 123 s each on 16 vCPUs (AMD EPYC, Intel Xeon).", "RPBE single point on a slab in our DFT code, with a search for lower electronic states, 2 runs (90 to 103 atoms): 44 to 205 s each on 16 vCPUs (AMD EPYC, Intel Xeon).", "searches for saddles and their ends with a learned potential, and not DFT (103 atoms): 25 s on one shared H100.", "rev-vdW-DF2 force constants of an adsorbate by finite differences in our DFT code, 3 runs (103 atoms): 361 to 845 s each on 16 vCPUs (AMD EPYC, Intel Xeon)."]}